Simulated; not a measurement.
{"formula": "KAgF3", "space_group": "Pnma", "property": "relaxed structure and formation energy", "method": {"name": "r²SCAN", "program": "dft", "known_error": "On oxides and halides in our tests, it missed measured formation enthalpies by 0.07 eV per atom and volumes by 1% on average. Its competing phases and elements may have used any of our builds. Put on one zero, their energies agreed within 0.13 meV per atom in nine of ten, but about one magnetic run in fifty ended in another state."}, "notes": ["DFT took every step of the relaxation. No distortion of lower symmetry was looked for, except any that an order of spins or orbitals brings, so the crystal may be unstable against one.", "The hull is built from a list of measured and predicted phases of these elements, in the same method. Most of those were relaxed by a learned potential and then loosely by DFT, which in a few left the potential's cell as it was.", "In our tests the cohesive energies of 22 transition metals missed by 0.4 eV per atom on average, and a compound carries its elements' errors in proportion.", "A label such as F1 counts that element's sites, in the structure's order.", "The formation energy is relative to bcc K, fcc Ag and F₂ molecules.", "r²SCAN can choose the wrong magnetic order, or give one to a crystal that really has none."], "caution": "Some of these results are doubtful; see the notes after them.", "values": {"formation_energy_eV_per_atom": -2.051, "energy_above_hull_meV_per_atom": 0, "cohesive_energy_eV_per_atom": 3.32, "band_gap_eV": 0.29, "gap_is_direct": false, "least_direct_gap_eV": 0.34, "density_g_per_cm3": 4.21, "volume_Å3_per_atom": 16.08, "magnetic_order": "antiferromagnetic", "kind_of_order_is_decided_in_this_method": true, "net_moment_μB_per_formula_unit": 0.0, "dimensions_of_bonding": 3, "is_polar": false, "nearest_neighbours_Å": {"Ag–F": 2.08, "K–F": 2.69}, "neighbours": {"K": "8 F at 2.69 to 2.92 Å [1 more F at 3.39 Å]", "Ag": "6 F (2 at 2.08, 2 at 2.13 and 2 at 2.42 Å) [AgF₆ octahedron, uneven bonds]", "F1": "2 Ag at 2.13 Å (157° apart) and 2 K at 2.72 and 2.77 Å", "F2": "2 Ag at 2.08 and 2.42 Å (154° apart) and 3 K (1 at 2.69, 1 at 2.89 and 1 at 2.92 Å)"}, "shortest_distances_of_other_pairs_Å": {"K–Ag": 3.52}, "lowest_mixture_of_other_formulas": [{"formula": "K4Ag3F10", "space_group": "I4/mmm", "share_of_atoms": 0.63, "formation_energy_eV_per_atom": -2.14, "structure_is_from": "Alexandria"}, {"formula": "K3Ag4F12", "space_group": "Im-3", "share_of_atoms": 0.281, "formation_energy_eV_per_atom": -1.894, "structure_is_from": "Alexandria"}, {"formula": "KAg4F7", "space_group": "Cm", "share_of_atoms": 0.089, "formation_energy_eV_per_atom": -1.566, "structure_is_from": "Alexandria"}], "energy_above_that_mixture_meV_per_atom": -31}, "measured": ["Measured at 293 K: a = 6.269 Å, b = 8.302 Å and c = 6.184 Å (Mazej et al., CrystEngComm, 2009; COD 7200990). The relaxed volume is 0.1% smaller. In the measured cell, the relaxed fractional coordinates put the farthest atom 0.56 Å from its measured place.", "The measured magnetic order is antiferromagnetic, in an A-type pattern, at 2 K, by neutron diffraction, on a powder (Wilkinson et al., arXiv:2212.08886, 2022).", "The measured ordered moment of its Ag atoms is 0.47 ± 0.15 μB, at 2 K, by neutron diffraction, on a powder (Wilkinson et al., arXiv:2212.08886, 2022).", "A real order can be non-collinear, or repeat over a longer distance than any of the few arrangements that are calculated.", "An ordered moment that is measured by neutrons includes the orbital part, and in an antiferromagnet is lowered by zero-point fluctuations of the spins, while a calculated one is the spin within a sphere.", "Measured: volume 16.09 Å³/atom (293 K, diffraction)."], "structure": {"cell": {"a": 6.371, "b": 8.358, "c": 6.039}, "sites": [["K", "4c", 0.0553, 0.25, 0.5113], ["Ag", "4a", 0, 0, 0], ["F", "4c", -0.0166, 0.25, 0.067], ["F", "8d", 0.1869, 0.5347, 0.2785]], "relaxed_in": "r²SCAN", "before_relaxation": {"source": "a measured one from the Crystallography Open Database", "space_group": "Pnma", "cell": {"a": 6.269, "b": 8.302, "c": 6.184}, "sites": [["K", "4c", 0.001, 0.25, 0.4754], ["Ag", "4a", 0, 0, 0], ["F", "4c", 0.0624, 0.25, 0.024], ["F", "8d", 0.188, 0.5372, 0.2764]]}}, "notes_on_the_results": {"notes": ["The crystal's relaxation moved far from the starting structure.", "Through its 6 F, Ag shares corners with 6 Ag (Ag–F–Ag 154 to 157°). That count leaves out K.", "Started from a learned potential's guess instead, DFT relaxes the crystal into another form, which isn't clearly lower.", "Another structure of this formula, one from the Materials Project in space group Pnma too, with much the same sites but 2% smaller in volume, lies 6 meV per atom above the crystal.", "The relaxed crystal is itself among the listed phases, one from our own calculations.", "The band gap is indirect, from Γ to a point near k = (0, 0.5, 0.33). The least direct gap lies at the zone-boundary point k = (0, 0.5, 0). Here k is in the reciprocal axes of the conventional cell.", "Without a U, the gap in r²SCAN of a compound with moments on an open d shell can be several times too narrow."]}, "run_times": {"relaxation_and_ground_state": ["r²SCAN single point, 10 runs (20 atoms): from 16 s (100 k-points, light settings) to 26 s (36 k-points, spin-polarised) on 4 vCPUs (AMD EPYC), summing to 3.3 min.", "r²SCAN single point, 64 runs: from 10 s (20 atoms, 96 k-points, spin-polarised, light settings) to 57 s (40 atoms, 48 k-points, spin-polarised, light settings) on 16 vCPUs (AMD EPYC), summing to 29 min.", "r²SCAN relaxation, 7 runs (20 atoms): from 12 s (54 k-points, 7 steps) to 34 s (120 k-points, spin-polarised, 8 steps) on 16 vCPUs (AMD EPYC), summing to 3.0 min.", "r²SCAN single point, 2 runs (spin-polarised, light settings): 74 s (40 atoms, 48 k-points) and 75 s (20 atoms, 96 k-points) on 16 vCPUs (AMD EPYC).", "r²SCAN single point with band energies, 3 runs (20 atoms, 120 k-points, spin-polarised): from 20 s (bands at 15 k-points) to 44 s (bands at 141 k-points) on 16 vCPUs (AMD EPYC), summing to 89 s.", "Together these used 9.9 vCPU-hours."]}}